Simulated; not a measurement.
{"formula": "Sc3As", "space_group": "Cmcm", "property": "relaxed structure and formation energy", "method": {"name": "r²SCAN", "program": "dft", "known_error": "On compounds other than oxides and halides in our tests, it missed measured formation enthalpies by 0.06 eV per atom and volumes by 1.6% on average. Its competing phases and elements may have used any of our builds. Put on one zero, their energies agreed within 0.13 meV per atom in nine of ten, but about one magnetic run in fifty ended in another state."}, "notes": ["A learned potential took the relaxation's first steps, and DFT finished it. No distortion of lower symmetry was looked for, except any that an order of spins or orbitals brings, so the crystal may be unstable against one.", "The hull is built from a list of measured and predicted phases of these elements, in the same method. Most of those were relaxed by a learned potential and then loosely by DFT, which in a few left the potential's cell as it was.", "In our tests the cohesive energies of 22 transition metals missed by 0.4 eV per atom on average, and a compound carries its elements' errors in proportion.", "The states at the Fermi level are averaged over about 0.1 eV.", "A label such as Sc1 counts that element's sites, in the structure's order."], "caution": "Some of these results are doubtful; see the notes after them.", "structure": {"cell": {"a": 3.734, "b": 11.021, "c": 8.387}, "sites": [["Sc", "4c", 0, 0.0639, 0.25], ["Sc", "8f", 0, 0.3623, 0.0523], ["As", "4c", 0, 0.7555, 0.25]], "relaxed_in": "r²SCAN", "before_relaxation": {"source": "a calculated one from the Alexandria database", "space_group": "Cmcm", "cell": {"a": 3.737, "b": 10.999, "c": 8.414}, "sites": [["Sc", "4c", 0, 0.0646, 0.25], ["Sc", "8f", 0, 0.3614, 0.0516], ["As", "4c", 0, 0.7566, 0.25]]}}, "values": {"formation_energy_eV_per_atom": -0.829, "energy_above_hull_meV_per_atom": 1, "cohesive_energy_eV_per_atom": 4.57, "band_gap_eV": 0.0, "states_at_fermi_level_per_eV_per_atom": 0.75, "unenhanced_sommerfeld_coefficient_mJ_per_K2_per_mol_of_atoms": 1.78, "density_g_per_cm3": 4.04, "volume_Å3_per_atom": 21.57, "magnetic_order": "antiferromagnetic", "kind_of_order_is_decided_in_this_method": true, "net_moment_μB_per_formula_unit": 0.0, "dimensions_of_bonding": 3, "is_polar": false, "nearest_neighbours_Å": {"Sc–As": 2.76}, "neighbours": {"Sc1": "3 As (2 at 2.82 and 1 at 3.40 Å, the nearest two 83° apart) and 12 Sc at 3.25 to 3.73 Å", "Sc2": "3 As (2 at 2.76 and 1 at 2.85 Å) and 11 Sc at 3.16 to 3.73 Å", "As": "9 Sc (8 at 2.76 to 2.85 and 1 at 3.40 Å)"}, "lowest_mixture_of_other_formulas": [{"formula": "Sc7As3", "space_group": "I4/mcm", "share_of_atoms": 0.833, "formation_energy_eV_per_atom": -0.996, "structure_is_from": "the Materials Project"}, {"formula": "Sc", "share_of_atoms": 0.167}], "energy_above_that_mixture_meV_per_atom": 1}, "notes_on_the_results": {"notes": ["Through its 3 As, Sc1 shares edges with 2 Sc, and corners with 20 Sc (Sc–As–Sc 65 to 140°). Through its 3 As, Sc2 shares edges with 4 Sc, and corners with 16 Sc (Sc–As–Sc 65 to 140°).", "The formation energy is relative to hcp Sc (ferromagnetic in r²SCAN, unlike the real metal; the moments lower that metal by about 40 meV per Sc atom) and black As (not its usual form).", "Another structure of this formula, one built by analogy with a form of Sc₃P, in space group Pnma, lies 6 meV per atom above the crystal.", "DFT often gives a metal weak moments that the real one lacks, so this one's may not be real."]}, "run_times": {"relaxation_and_ground_state": ["The learned potential PET-MAD, first guess at the structure, which DFT may not use (8 atoms): 13 s on 4 vCPUs (AMD EPYC).", "r²SCAN single point, 9 runs (8 atoms): from 12 s (48 k-points, spin-polarised) to 50 s (288 k-points, spin-polarised, light settings) on 4 vCPUs (AMD EPYC), summing to 5.0 min.", "r²SCAN single point, 19 runs (spin-polarised): from 13 s (8 atoms, 288 k-points, light settings) to 34 s (16 atoms, 144 k-points, light settings) on 16 vCPUs (AMD EPYC), summing to 6.8 min.", "r²SCAN relaxation, 2 runs (spin-polarised): 19 s (8 atoms, 240 k-points, 6 steps) and 28 s (16 atoms, 120 k-points, 5 steps) on 16 vCPUs (AMD EPYC).", "r²SCAN single point with band energies (16 atoms, 288 k-points, bands at 150 k-points, spin-polarised): 54 s on 16 vCPUs (AMD EPYC).", "Together these used 2.6 vCPU-hours."]}}